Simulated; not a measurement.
{"material": "P4₂/mnm TaO₂(110) on Pnma TiB(001)", "family": "joints between two conductors", "design": {"substrate": "TiB", "film": "TaO2", "fit": 1}, "method": "One abrupt interface between two stoichiometric slabs in vacuum, at 0 K, with the film strained to the substrate. Indices are on the axes of each space group's standard setting. Each crystal was relaxed beforehand in r²SCAN+rVV10 in VASP. The learned potential PET-MAD ranked its faces and endings, and with D3 chose the arrangement, and but for magnetic metals and some other magnets set the film's thinning and inner displacements and each slab's far face, which DFT holds as they are. r²SCAN+rVV10 in our DFT code (PAW, 480 eV, dipole correction) relaxed up to 6 Å on each side of the interface, and the same atoms of each slab alone, for up to three pairs of endings. The values are those of the pair with the highest work of separation less the cost of its two cuts, which is the potential's less what the bare slabs gain in DFT.", "check_against_measurements": {"summary": "The works were compared with published values for 30 pairs. The 6 pairs of solid elements, whose values rest on estimated surface energies, were 0.27 J/m² off (root mean square), but the 24 of a metal on a carbide, nitride or boride, mostly measured as liquid drops and then raised by 28% (the median by which the solid metals' calculated surface energies exceed their liquids' measured surface tensions), were 1.3 J/m² too high on average, and their differences hardly beat predicting none (1.15 against 1.26 J/m²). The work functions of 41 faces, nearly all of elements, were 0.31 eV off, and 0.11 eV too low on average. Works between other compounds, and the distance, are unchecked. About a fifth of the library was added after this comparison: most of its magnets, ordered alloys and semimetals, every crystal of over 24 atoms, and those with Pr, Nd or a noble gas.", "properties": {"work of separation": {"bar": "missed, with an error in a change of 1.18 J/m², against a bar of 0.45 and 1.44 for predicting no change", "least_change_taken_as_resolved": "1.45 J/m²"}, "contact potential": {"bar": "missed, with an error in a change of 0.41 eV, against a bar of 0.30 and 0.82 for predicting no change", "least_change_taken_as_resolved": "0.45 eV"}}}, "warnings": ["Nothing tests how far the two crystals would react in time, or whether this interface could be grown. Other faces, endings or oxygen contents can give very different values."], "caution": "Some of these results are doubtful; see the notes after them.", "substrate": {"formula": "TiB", "space_group": "Pnma", "lattice_lengths_A": [6.101, 3.047, 4.554], "face": "(001)", "cells_in_the_ending": 1, "outer_planes_before_relaxing": "TiB, TiB at 1.1 Å, TiB at 2.3 Å", "on_the_relaxed_bare_face": "each element's outermost atom lies at a depth of 0.0 Å for Ti and 0.3 Å for B", "bare_work_function_eV": 3.8}, "film": {"formula": "TaO2", "space_group": "P4_2/mnm", "lattice_lengths_A": [4.948, 4.948, 2.853], "face": "(110)", "cells_in_the_ending": 1, "outer_planes_before_relaxing": "O, Ta₂O₂ at 1.5 Å", "on_the_relaxed_bare_face": "each element's outermost atom lies at a depth of 0.0 Å for O and 1.4 Å for Ta", "note": "The lattice lengths are the unstrained crystal's, and the bare levels the strained film's.", "bare_work_function_eV": 4.86}, "fit": "5 cells of TaO₂(110) on 5 of TiB(001), with [1-10] along [1-10], in 92.9 Å² and 240 atoms; the film is strained by −2.5% and −4.5% in the plane and +1.6% along its normal", "values": {"work_of_separation_J_per_m2": 3.14, "shortest_distance_across_A": 1.61, "contact_potential_eV": 1.06}, "standard_errors": {}, "definitions": {"work_of_separation_J_per_m2": "The energy to part the interface into two relaxed slabs, with the film still strained.", "shortest_distance_across_A": "The shortest distance between an atom of the substrate and one of the film.", "contact_potential_eV": "The film's work function less the substrate's, on the bare faces that join."}, "search": ["the learned potential PET-MAD, with D3's dispersion, relaxed 30 placings of 3 pairs of endings, and has a work of separation of 3.40 J/m² for this one", "TiB ends, before relaxing and in one cell of its face, in TiB, TiB at 1.1 Å, TiB at 2.3 Å", "TaO₂ ends, before relaxing and in one cell of its face, in O, Ta₂O₂ at 1.5 Å"], "other_endings": ["in the same DFT with TiB ending in TiB, TiB at 1.3 Å, TiB at 2.3 Å, which ranks 0.58 J/m² behind: contact potential +1.25 eV and work of separation 2.49 J/m², with a bare work function of 3.60 eV for TiB and O–B nearest across (its joined cell's furthest atom, of Ta, moved 1.08 Å)", "in the same DFT with TiB ending in B, TiB at 1.0 Å, TiB at 2.2 Å, which ranks 0.83 J/m² behind: contact potential +0.97 eV and work of separation 2.50 J/m², with a bare work function of 3.88 eV for TiB and O–B nearest across (its joined cell's furthest atom, of B, moved 1.48 Å; less sure, for a rearranged joined cell)"], "bonding": "shortest distance across 1.61 Å (O–B, the film's atom first); contacts within 1.17 times their covalent radii and 0.7 Å of both atoms' shortest: O–B 1.1 per nm² at 1.61 Å, O–Ti 18.3 per nm² at 1.92–2.30 Å, Ta–B 8.6 per nm² at 2.29–2.79 Å, Ta–Ti 1.1 per nm² at 2.95 Å", "structure": {"cell_A": [[3.047, 6.101, 0.0], [-12.189, 6.101, 0.0], [0.0, 0.0, 40.32]], "symbols": "Ti B B Ti Ti B B Ti Ti B B Ti Ti B B Ti Ti B B Ti Ti B B Ti Ti B B Ti Ti B B Ti Ti B B Ti Ti B B Ti Ti B B Ti Ti B B Ti Ti B B Ti Ti B B Ti Ti B B Ti Ti B B Ti Ti B B Ti Ti B B Ti Ti B B Ti Ti B B Ti Ti B B Ti Ti B B Ti Ti B B Ti Ti B B Ti Ti B B Ti Ti B B Ti Ti B B Ti Ti B B Ti Ti B B Ti Ti B B Ti O Ta Ta O O O O Ta Ta O O O O Ta Ta O O O O Ta Ta O O O O Ta Ta O O O O Ta Ta O O O O Ta Ta O O O O Ta Ta O O O O Ta Ta O O O O Ta Ta O O O O Ta Ta O O O O Ta Ta O O O O Ta Ta O O O O Ta Ta O O O O Ta Ta O O O O Ta Ta O O O O Ta Ta O O O O Ta Ta O O O O Ta Ta O O O O Ta Ta O O O", "substrate_atoms": 120, "positions_from_the_learned_potential_A": [[-6.86, 10.37, 6.69], [-11.43, 5.84, 6.97], [-6.86, 6.3, 7.64], [-8.38, 8.05, 7.8], [-8.38, 11.09, 9.02], [-6.86, 9.32, 9.06], [-8.38, 8.96, 9.97], [-6.86, 7.18, 10.08], [-6.86, 10.23, 11.25], [-11.43, 5.92, 11.35], [-6.86, 6.28, 12.25], [-8.38, 8.07, 12.35], [-8.38, 11.12, 13.52], [-6.86, 9.33, 13.62], [-8.39, 8.97, 14.53], [-6.88, 7.18, 14.6], [-6.85, 10.24, 15.79], [-11.43, 5.91, 15.91], [-6.87, 6.3, 16.78], [-8.38, 8.06, 16.89], [-8.33, 11.13, 18.17], [-6.81, 9.29, 18.04], [-8.28, 9.03, 18.94], [-6.85, 7.23, 19.2], [-6.86, 4.27, 6.69], [-8.38, 5.84, 6.97], [-3.81, 6.3, 7.64], [-5.33, 8.05, 7.8], [-8.38, 4.99, 9.02], [-3.81, 9.32, 9.06], [-5.33, 8.96, 9.97], [-3.81, 7.18, 10.08], [-6.86, 4.13, 11.25], [-8.38, 5.92, 11.35], [-3.81, 6.28, 12.25], [-5.33, 8.07, 12.35], [-8.38, 5.02, 13.52], [-3.81, 9.33, 13.62], [-5.34, 8.97, 14.51], [-3.8, 7.17, 14.59], [-6.87, 4.15, 15.75], [-8.39, 5.92, 15.9], [-3.81, 6.27, 16.75], [-5.35, 8.04, 16.75], [-8.4, 5.08, 18.17], [-3.82, 9.38, 17.99], [-5.28, 8.99, 18.78], [-3.84, 7.26, 18.82], [-3.81, 4.27, 6.69], [-5.33, 5.84, 6.97], [-0.76, 6.3, 7.64], [-2.29, 8.05, 7.8], [-5.33, 4.99, 9.02], [-3.81, 3.22, 9.06], [-5.33, 2.86, 9.97], [-0.76, 7.18, 10.08], [-3.81, 4.13, 11.25], [-5.33, 5.92, 11.35], [-0.76, 6.28, 12.25], [-2.29, 8.07, 12.35], [-5.33, 5.02, 13.52], [-3.81, 3.23, 13.62], [-5.33, 2.87, 14.51], [-0.74, 7.18, 14.64], [-3.79, 4.14, 15.78], [-5.34, 5.89, 15.84], [-0.75, 6.29, 16.85], [-2.26, 8.08, 16.78], [-5.38, 5.05, 18.04], [-3.8, 3.3, 18.14], [-5.37, 2.92, 18.76], [-0.85, 7.36, 19.18], [-9.91, 10.37, 6.69], [0.76, 5.84, 6.97], [-9.9, 6.3, 7.64], [0.76, 1.95, 7.8], [0.76, 4.99, 9.02], [-9.9, 9.32, 9.06], [0.76, 2.86, 9.97], [-9.9, 7.18, 10.08], [-9.9, 10.23, 11.25], [0.76, 5.92, 11.35], [-9.9, 6.28, 12.25], [0.76, 1.97, 12.35], [0.76, 5.02, 13.52], [-9.9, 9.33, 13.62], [0.76, 2.87, 14.53], [-9.91, 7.19, 14.62], [-9.9, 10.24, 15.82], [0.77, 5.91, 15.96], [-9.91, 6.3, 16.75], [0.75, 1.95, 16.93], [0.8, 5.02, 18.22], [-9.9, 9.33, 18.07], [0.77, 2.87, 19.04], [-9.86, 7.41, 19.16], [-0.76, 4.27, 6.69], [-2.29, 5.84, 6.97], [2.28, 6.3, 7.64], [-2.29, 1.95, 7.8], [-2.29, 4.99, 9.02], [-0.76, 3.22, 9.06], [-2.29, 2.86, 9.97], [-0.76, 1.08, 10.08], [-0.76, 4.13, 11.25], [-2.28, 5.92, 11.35], [2.29, 6.28, 12.25], [-2.29, 1.97, 12.35], [-2.29, 5.02, 13.52], [-0.76, 3.23, 13.62], [-2.28, 2.87, 14.53], [-0.76, 1.09, 14.65], [-0.75, 4.13, 15.83], [-2.27, 5.9, 15.89], [2.3, 6.28, 16.82], [-2.26, 1.96, 16.96], [-2.32, 5.05, 18.1], [-0.75, 3.26, 18.24], [-2.28, 2.94, 19.07], [-0.73, 1.15, 19.27], [-4.13, 3.81, 33.63], [-2.6, 6.86, 31.93], [-5.35, 4.42, 32.31], [-4.44, 6.24, 32.47], [-3.2, 8.7, 32.46], [-4.13, 3.81, 30.77], [-2.62, 6.84, 30.1], [-4.14, 3.8, 28.59], [-3.83, 7.46, 28.5], [-6.02, 3.09, 28.75], [-4.69, 5.74, 28.73], [-2.61, 6.86, 27.02], [-4.14, 3.8, 26.57], [-2.65, 6.88, 25.06], [-5.47, 4.48, 24.93], [-4.48, 6.12, 25.17], [-3.18, 8.81, 25.15], [-4.17, 3.76, 23.72], [-2.52, 6.92, 23.12], [-4.09, 3.82, 20.51], [-3.73, 7.42, 21.57], [-5.87, 3.11, 21.45], [-4.65, 5.67, 21.47], [-2.56, 6.37, 19.94], [-6.57, 5.03, 33.63], [-5.04, 8.08, 31.93], [-7.78, 5.64, 32.31], [-6.87, 7.46, 32.47], [-5.64, 9.92, 32.46], [-6.57, 5.03, 30.77], [-5.06, 8.06, 30.1], [-6.58, 5.02, 28.59], [-6.27, 8.68, 28.5], [-8.46, 4.31, 28.75], [-7.13, 6.96, 28.73], [-5.05, 8.08, 27.02], [-6.57, 5.02, 26.57], [-5.04, 8.06, 25.02], [-7.84, 5.66, 24.95], [-6.94, 7.39, 25.08], [-5.63, 9.99, 24.98], [-6.53, 5.12, 23.41], [-5.04, 7.96, 23.05], [-6.5, 4.98, 21.14], [-6.33, 8.73, 21.65], [-8.24, 4.18, 21.67], [-7.08, 6.91, 21.3], [-5.13, 8.14, 20.09], [-9.0, 6.25, 33.63], [-7.47, 9.3, 31.93], [-10.22, 6.86, 32.31], [-9.31, 8.68, 32.47], [-8.08, 11.14, 32.46], [-9.0, 6.25, 30.77], [-7.49, 9.28, 30.1], [-9.01, 6.24, 28.59], [-8.71, 9.9, 28.5], [-10.89, 5.53, 28.75], [-9.57, 8.18, 28.73], [-7.49, 9.3, 27.02], [-9.01, 6.24, 26.57], [-7.53, 9.31, 24.98], [-10.19, 6.84, 24.95], [-9.38, 8.58, 25.14], [-8.05, 11.24, 25.06], [-9.01, 6.27, 23.38], [-7.62, 9.26, 23.0], [-9.05, 6.03, 21.3], [-8.67, 9.97, 21.13], [-11.03, 5.71, 21.66], [-9.43, 8.03, 21.32], [-9.86, 5.47, 19.49], [-11.44, 7.47, 33.63], [-9.91, 10.52, 31.93], [-0.47, 1.98, 32.31], [0.44, 3.8, 32.47], [1.67, 6.26, 32.46], [-11.44, 7.47, 30.77], [-9.93, 10.5, 30.1], [-11.45, 7.46, 28.59], [1.04, 5.02, 28.5], [-1.14, 0.65, 28.75], [0.18, 3.3, 28.73], [-9.93, 10.52, 27.02], [-11.45, 7.46, 26.57], [-9.92, 10.5, 24.91], [-0.48, 1.97, 25.0], [0.36, 3.72, 25.06], [1.72, 6.33, 25.14], [-11.41, 7.55, 23.52], [-9.94, 10.5, 22.98], [0.77, 1.66, 21.42], [1.18, 4.96, 21.38], [-1.13, 0.76, 21.41], [-0.03, 3.49, 21.86], [2.44, 5.26, 19.67], [-1.69, 2.59, 33.63], [-0.16, 5.64, 31.93], [-2.91, 3.2, 32.31], [-2.0, 5.02, 32.47], [-0.77, 7.48, 32.46], [-1.69, 2.59, 30.77], [-0.18, 5.62, 30.1], [-1.7, 2.58, 28.59], [-1.39, 6.24, 28.5], [-3.58, 1.87, 28.75], [-2.26, 4.52, 28.73], [-0.17, 5.64, 27.02], [-1.7, 2.58, 26.57], [-0.14, 5.63, 24.96], [-2.88, 3.16, 25.02], [-2.02, 4.94, 25.02], [-0.74, 7.53, 25.19], [-1.82, 2.43, 23.49], [-0.02, 5.78, 23.0], [-1.79, 2.66, 21.42], [-1.45, 6.15, 21.62], [-3.71, 1.9, 21.25], [-2.47, 4.5, 21.71], [-0.16, 5.64, 20.05]], "relaxed_positions_A": [[-6.86, 10.37, 6.69], [-11.43, 5.84, 6.97], [-6.86, 6.3, 7.64], [-8.38, 8.05, 7.8], [-8.38, 11.09, 9.02], [-6.86, 9.32, 9.06], [-8.38, 8.96, 9.97], [-6.86, 7.18, 10.08], [-6.86, 10.23, 11.25], [-11.43, 5.92, 11.35], [-6.86, 6.28, 12.25], [-8.38, 8.07, 12.35], [-8.38, 11.12, 13.52], [-6.86, 9.33, 13.62], [-8.39, 8.97, 14.52], [-6.87, 7.19, 14.6], [-6.86, 10.24, 15.8], [-11.44, 5.9, 15.93], [-6.87, 6.3, 16.76], [-8.38, 8.06, 16.88], [-8.35, 11.12, 18.2], [-6.83, 9.3, 18.06], [-8.28, 8.98, 18.98], [-6.85, 7.19, 19.1], [-6.86, 4.27, 6.69], [-8.38, 5.84, 6.97], [-3.81, 6.3, 7.64], [-5.33, 8.05, 7.8], [-8.38, 4.99, 9.02], [-3.81, 9.32, 9.06], [-5.33, 8.96, 9.97], [-3.81, 7.18, 10.08], [-6.86, 4.13, 11.25], [-8.38, 5.92, 11.35], [-3.81, 6.28, 12.25], [-5.33, 8.07, 12.35], [-8.38, 5.02, 13.52], [-3.81, 9.33, 13.62], [-5.33, 8.97, 14.51], [-3.79, 7.19, 14.6], [-6.87, 4.16, 15.78], [-8.39, 5.92, 15.89], [-3.79, 6.28, 16.76], [-5.35, 8.06, 16.77], [-8.42, 5.08, 18.13], [-3.82, 9.43, 18.12], [-5.3, 9.01, 18.82], [-3.83, 7.27, 18.88], [-3.81, 4.27, 6.69], [-5.33, 5.84, 6.97], [-0.76, 6.3, 7.64], [-2.29, 8.05, 7.8], [-5.33, 4.99, 9.02], [-3.81, 3.22, 9.06], [-5.33, 2.86, 9.97], [-0.76, 7.18, 10.08], [-3.81, 4.13, 11.25], [-5.33, 5.92, 11.35], [-0.76, 6.28, 12.25], [-2.29, 8.07, 12.35], [-5.33, 5.02, 13.52], [-3.81, 3.23, 13.62], [-5.33, 2.87, 14.51], [-0.74, 7.18, 14.66], [-3.79, 4.14, 15.78], [-5.33, 5.92, 15.82], [-0.76, 6.28, 16.87], [-2.25, 8.1, 16.82], [-5.33, 5.04, 17.93], [-3.8, 3.3, 18.17], [-5.36, 2.97, 18.84], [-0.86, 7.33, 19.19], [-9.91, 10.37, 6.69], [0.76, 5.84, 6.97], [-9.9, 6.3, 7.64], [0.76, 1.95, 7.8], [0.76, 4.99, 9.02], [-9.9, 9.32, 9.06], [0.76, 2.86, 9.97], [-9.9, 7.18, 10.08], [-9.9, 10.23, 11.25], [0.76, 5.92, 11.35], [-9.9, 6.28, 12.25], [0.76, 1.97, 12.35], [0.76, 5.02, 13.52], [-9.9, 9.33, 13.62], [0.76, 2.87, 14.53], [-9.92, 7.19, 14.63], [-9.91, 10.23, 15.83], [0.76, 5.91, 15.97], [-9.91, 6.29, 16.76], [0.73, 1.93, 16.95], [0.78, 4.98, 18.22], [-9.91, 9.31, 18.06], [0.76, 2.82, 19.06], [-9.85, 7.39, 19.15], [-0.76, 4.27, 6.69], [-2.29, 5.84, 6.97], [2.28, 6.3, 7.64], [-2.29, 1.95, 7.8], [-2.29, 4.99, 9.02], [-0.76, 3.22, 9.06], [-2.29, 2.86, 9.97], [-0.76, 1.08, 10.08], [-0.76, 4.13, 11.25], [-2.28, 5.92, 11.35], [2.29, 6.28, 12.25], [-2.29, 1.97, 12.35], [-2.29, 5.02, 13.52], [-0.76, 3.23, 13.62], [-2.28, 2.87, 14.53], [-0.77, 1.08, 14.66], [-0.76, 4.13, 15.84], [-2.26, 5.92, 15.92], [2.28, 6.26, 16.83], [-2.27, 1.97, 16.95], [-2.32, 5.04, 18.14], [-0.77, 3.23, 18.25], [-2.32, 2.88, 19.1], [-0.75, 1.08, 19.34], [-4.17, 3.64, 33.69], [-2.64, 6.69, 31.99], [-5.39, 4.25, 32.37], [-4.48, 6.07, 32.53], [-3.24, 8.53, 32.52], [-4.17, 3.64, 30.83], [-2.66, 6.67, 30.16], [-4.18, 3.63, 28.65], [-3.87, 7.29, 28.56], [-6.06, 2.92, 28.81], [-4.74, 5.57, 28.79], [-2.65, 6.69, 27.08], [-4.18, 3.63, 26.62], [-2.68, 6.7, 25.12], [-5.41, 4.24, 24.91], [-4.52, 5.95, 25.23], [-3.24, 8.62, 25.17], [-4.21, 3.58, 23.62], [-2.6, 6.73, 23.15], [-4.13, 3.65, 20.66], [-3.86, 7.22, 21.67], [-6.02, 2.83, 21.41], [-4.84, 5.5, 21.26], [-2.56, 6.37, 20.0], [-6.61, 4.86, 33.69], [-5.08, 7.91, 31.99], [-7.83, 5.47, 32.37], [-6.92, 7.29, 32.53], [-5.68, 9.75, 32.52], [-6.61, 4.86, 30.83], [-5.1, 7.89, 30.16], [-6.62, 4.85, 28.65], [-6.31, 8.51, 28.56], [-8.5, 4.14, 28.81], [-7.17, 6.79, 28.79], [-5.09, 7.91, 27.08], [-6.62, 4.85, 26.62], [-5.1, 7.88, 25.11], [-7.9, 5.48, 25.06], [-7.0, 7.21, 25.1], [-5.66, 9.8, 24.98], [-6.57, 4.93, 23.61], [-5.14, 7.71, 23.15], [-6.59, 4.64, 20.56], [-6.38, 8.45, 21.68], [-8.24, 3.97, 21.65], [-7.12, 6.6, 21.16], [-5.21, 8.02, 20.09], [-9.05, 6.08, 33.69], [-7.52, 9.13, 31.99], [-10.26, 6.69, 32.37], [-9.35, 8.51, 32.53], [-8.12, 10.97, 32.52], [-9.05, 6.08, 30.83], [-7.54, 9.11, 30.16], [-9.05, 6.07, 28.65], [-8.75, 9.73, 28.56], [-10.94, 5.36, 28.81], [-9.61, 8.01, 28.79], [-7.53, 9.13, 27.08], [-9.05, 6.07, 26.62], [-7.55, 9.12, 25.05], [-10.22, 6.66, 25.02], [-9.42, 8.42, 25.17], [-8.09, 11.06, 25.1], [-9.04, 6.04, 23.43], [-7.66, 9.09, 23.03], [-9.07, 5.74, 21.37], [-8.69, 9.81, 21.28], [-11.01, 5.55, 21.7], [-9.45, 7.74, 21.26], [-9.86, 5.46, 19.52], [-11.48, 7.3, 33.69], [-9.95, 10.35, 31.99], [-0.51, 1.81, 32.37], [0.4, 3.63, 32.53], [1.63, 6.09, 32.52], [-11.48, 7.3, 30.83], [-9.97, 10.34, 30.16], [-11.49, 7.29, 28.65], [1.0, 4.85, 28.56], [-1.18, 0.48, 28.81], [0.14, 3.13, 28.79], [-9.97, 10.35, 27.08], [-11.49, 7.29, 26.62], [-9.96, 10.34, 24.93], [-0.57, 1.83, 25.04], [0.35, 3.55, 25.14], [1.72, 6.16, 25.22], [-11.44, 7.43, 23.57], [-9.93, 10.36, 23.01], [0.77, 1.65, 21.55], [1.16, 4.87, 21.39], [-1.06, 0.68, 21.46], [-0.08, 3.41, 21.98], [2.39, 5.19, 19.67], [-1.73, 2.42, 33.69], [-0.2, 5.47, 31.99], [-2.95, 3.03, 32.37], [-2.04, 4.85, 32.53], [-0.81, 7.31, 32.52], [-1.73, 2.42, 30.83], [-0.22, 5.45, 30.16], [-1.74, 2.41, 28.65], [-1.44, 6.07, 28.56], [-3.62, 1.7, 28.81], [-2.3, 4.35, 28.79], [-0.22, 5.47, 27.08], [-1.74, 2.41, 26.62], [-0.16, 5.48, 25.03], [-2.9, 3.01, 25.07], [-2.05, 4.78, 24.99], [-0.79, 7.39, 25.18], [-1.85, 2.27, 23.51], [-0.02, 5.68, 23.09], [-1.81, 2.57, 21.4], [-1.4, 6.0, 21.68], [-3.72, 1.73, 21.31], [-2.52, 4.45, 21.74], [-0.17, 5.59, 20.02]], "largest_force_eV_per_A": 0.109}, "notes_on_the_results": {"warnings": ["The joined cell has rearranged, moving an atom of O in TaO₂ by 2.6 Å, and another search could end elsewhere.", "The crystals have begun to react or mix, and the values include that. These atoms have lost at least half of their shortest bonds to their own crystal, and are bonded to the other: 1 O of TaO₂ (from Ta to Ti)."]}, "run_times": ["structure search with the learned potential PET-MAD and D3 (240 atoms): 770 s on 16 vCPUs (AMD EPYC).", "r²SCAN+rVV10 relaxation of a slab in our DFT code, 8 runs (120 to 240 atoms): 184 to 3,804 s each on 16 vCPUs (AMD EPYC, Intel Xeon).", "r²SCAN+rVV10 single point of a slab in our DFT code, 3 runs (240 atoms): 511 to 587 s each on 60 vCPUs (Intel Xeon).", "r²SCAN+rVV10 single point of a slab in our DFT code, 4 runs (120 atoms): 94 to 231 s each on 16 vCPUs (AMD EPYC)."]}